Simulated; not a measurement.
{"series": "Wet etching of Si(OSiH₃)F₂–OSiH₃, with 6 further water molecules", "what_changes": "the etchant", "about": "These values are gathered from the members' own records, and the series may have further members that aren't given here. A pair of members is compared in the methods that have both. The methods disagree on it if two put it in opposite orders, each by more than any stated margin, and it's otherwise too close to tell if one is within that margin. Signs are counted likewise. A percentage is null where the mean size is within the margin. Agreement between methods doesn't show that they're right.", "quantities": [{"quantity": "the free-energy barrier at 25 °C, in kJ/mol, as the largest rise from the separate reactants, their complex or an intermediate", "methods_and_checks": ["Each cluster is a free molecule, whose name gives the bond that breaks after a dash, or as atoms 1 and 2 of its SMILES, and one step's rate isn't a film's etch rate. The functionals' values are def2-TZVPD single points by PySCF 2.15.1, in SMD water unless another continuum is named, on B3LYP-D4's structures, which a learned potential proposed, and with B3LYP-D4's vibrations. Any CCSD(T) is Psi4 1.11's DLPNO, with MP2's correction to the basis limit and ωB97M-V's solvation. The separate reactants are the cluster alone, and the etchant with its waters, each at 1 mol/L but for water, which is pure. Every method's barrier is along the path whose top is the lowest found by ωB97M-V, though it may start from a minimum beside that path, and every method's highest free energy is on that same path, which needn't be the lowest by the other methods. These calculations missed their check against measurements. ωB97M-V's barriers are 13 kJ/mol (17%) off on average for molecules in water, and order 49 of 53 clearly different pairs rightly, but its differences are about as far off as the measured ones are large. Against films' etch rates it's 27 kJ/mol (30%) off for Si, Ge and their compounds, and 44 (54%) too low for metals' oxides. It orders only 24 of 35 clear pairs of films rightly, and wrongly makes nitride faster than silica in dilute HF, and Ge slower than Si in H₂O₂.", {"for": ["OH⁻", "H₃O⁺ (hydrolysis)"], "about": "Water's own path also runs in such a bath, so a barrier above water's doesn't mean that this etchant slows the step."}, {"for": ["H₃O⁺ (hydrolysis)"], "about": "H₃O⁺ has to stay beside the bond, and one of its own few waters attacks, so its barrier is probably higher than in a bath. "}], "members": [{"member": "water", "note": "Associative.", "ωB97M-V": 43.3, "PBE0-D3(BJ)": 45.1, "r²SCAN-D4": 39.1, "LC-ωPBE-D3(BJ)": 45.3, "ωB97M-V in C-PCM": 48.3}, {"member": "OH⁻", "note": "Associative.", "ωB97M-V": 68.2, "PBE0-D3(BJ)": 66.2, "r²SCAN-D4": 56.8, "LC-ωPBE-D3(BJ)": 64.0, "ωB97M-V in C-PCM": 70.2}, {"member": "H₃O⁺ (hydrolysis)", "note": "Associative.", "PBE0-D3(BJ)": 64.8, "r²SCAN-D4": 58.1, "LC-ωPBE-D3(BJ)": 68.4, "ωB97M-V in C-PCM": 76.4}, {"member": "HF", "note": "Associative.", "ωB97M-V": 41.0, "PBE0-D3(BJ)": 53.0, "r²SCAN-D4": 35.7, "LC-ωPBE-D3(BJ)": 45.8}, {"member": "F⁻", "note": "Associative.", "ωB97M-V": 45.8, "PBE0-D3(BJ)": 49.2, "r²SCAN-D4": 37.2, "LC-ωPBE-D3(BJ)": 53.1, "ωB97M-V in C-PCM": 46.7}, {"member": "HF₂⁻", "note": "Associative.", "ωB97M-V": 30.8, "PBE0-D3(BJ)": 41.9, "r²SCAN-D4": 29.4, "LC-ωPBE-D3(BJ)": 37.2, "ωB97M-V in C-PCM": 39.6}, {"member": "H₃PO₄", "note": "Associative.", "ωB97M-V": 66.9, "PBE0-D3(BJ)": 69.1, "r²SCAN-D4": 62.4, "LC-ωPBE-D3(BJ)": 67.5, "ωB97M-V in C-PCM": 95.6}]}, {"quantity": "the path's highest free energy above the separate reactants at 25 °C, in kJ/mol", "methods_and_checks": ["Each cluster is a free molecule, whose name gives the bond that breaks after a dash, or as atoms 1 and 2 of its SMILES, and one step's rate isn't a film's etch rate. The functionals' values are def2-TZVPD single points by PySCF 2.15.1, in SMD water unless another continuum is named, on B3LYP-D4's structures, which a learned potential proposed, and with B3LYP-D4's vibrations. Any CCSD(T) is Psi4 1.11's DLPNO, with MP2's correction to the basis limit and ωB97M-V's solvation. The separate reactants are the cluster alone, and the etchant with its waters, each at 1 mol/L but for water, which is pure. Every method's barrier is along the path whose top is the lowest found by ωB97M-V, though it may start from a minimum beside that path, and every method's highest free energy is on that same path, which needn't be the lowest by the other methods. These calculations missed their check against measurements. ωB97M-V's barriers are 13 kJ/mol (17%) off on average for molecules in water, and order 49 of 53 clearly different pairs rightly, but its differences are about as far off as the measured ones are large. Against films' etch rates it's 27 kJ/mol (30%) off for Si, Ge and their compounds, and 44 (54%) too low for metals' oxides. It orders only 24 of 35 clear pairs of films rightly, and wrongly makes nitride faster than silica in dilute HF, and Ge slower than Si in H₂O₂.", {"for": ["OH⁻", "H₃O⁺ (hydrolysis)"], "about": "Water's own path also runs in such a bath, so a barrier above water's doesn't mean that this etchant slows the step."}, {"for": ["H₃O⁺ (hydrolysis)"], "about": "H₃O⁺ has to stay beside the bond, and one of its own few waters attacks, so its barrier is probably higher than in a bath. "}], "members": [{"member": "water", "ωB97M-V": 43.3, "PBE0-D3(BJ)": 45.1, "r²SCAN-D4": 39.1, "LC-ωPBE-D3(BJ)": 45.3, "ωB97M-V in C-PCM": 48.3}, {"member": "OH⁻", "ωB97M-V": 44.9, "PBE0-D3(BJ)": 49.4, "r²SCAN-D4": 41.5, "LC-ωPBE-D3(BJ)": 52.1, "ωB97M-V in C-PCM": 42.1}, {"member": "H₃O⁺ (hydrolysis)", "PBE0-D3(BJ)": 64.8, "r²SCAN-D4": 58.1, "LC-ωPBE-D3(BJ)": 68.4, "ωB97M-V in C-PCM": 76.4}, {"member": "HF", "ωB97M-V": 41.0, "PBE0-D3(BJ)": 53.0, "r²SCAN-D4": 35.7, "LC-ωPBE-D3(BJ)": 45.8}, {"member": "F⁻", "ωB97M-V": 45.8, "PBE0-D3(BJ)": 49.2, "r²SCAN-D4": 34.5, "LC-ωPBE-D3(BJ)": 53.1, "ωB97M-V in C-PCM": 39.0}, {"member": "HF₂⁻", "ωB97M-V": 30.8, "PBE0-D3(BJ)": 41.9, "r²SCAN-D4": 29.4, "LC-ωPBE-D3(BJ)": 37.2, "ωB97M-V in C-PCM": 39.6}, {"member": "H₃PO₄", "ωB97M-V": 66.9, "PBE0-D3(BJ)": 69.1, "r²SCAN-D4": 62.4, "LC-ωPBE-D3(BJ)": 67.5, "ωB97M-V in C-PCM": 95.6}]}, {"quantity": "the free energy of the whole reaction with the neutral reagent, between separate molecules with no explicit water at 25 °C, in kJ/mol", "methods_and_checks": ["Each cluster is a free molecule, whose name gives the bond that breaks after a dash, or as atoms 1 and 2 of its SMILES, and one step's rate isn't a film's etch rate. The functionals' values are def2-TZVPD single points by PySCF 2.15.1, in SMD water unless another continuum is named, on B3LYP-D4's structures, which a learned potential proposed, and with B3LYP-D4's vibrations. Any CCSD(T) is Psi4 1.11's DLPNO, with MP2's correction to the basis limit and ωB97M-V's solvation. The separate reactants are the cluster alone, and the etchant with its waters, each at 1 mol/L but for water, which is pure.", "Against eight measured equilibria, ωB97M-V's net reactions are 28 kJ/mol (109%) too favourable for the four in which HF replaces a borate's OH, and 6 (47%) off on average for the rest.", {"for": ["HF"], "about": "Against the NBS tables (Wagman et al., J. Phys. Chem. Ref. Data 11, Suppl. 2, 1982), ωB97M-V in SMD hydrates a lone HF 14 kJ/mol (43%) too weakly, and a water 4 kJ/mol (16%) too strongly, which by itself makes the side with HF too high."}], "members": [{"member": "water", "ωB97M-V": 6.5, "PBE0-D3(BJ)": 7.6, "r²SCAN-D4": 5.5, "LC-ωPBE-D3(BJ)": 9.4, "CCSD(T)": 9.1, "ωB97M-V in C-PCM": 7.0}, {"member": "HF", "ωB97M-V": -13.7, "PBE0-D3(BJ)": -11.6, "r²SCAN-D4": -17.3, "LC-ωPBE-D3(BJ)": -9.1, "CCSD(T)": -13.4, "ωB97M-V in C-PCM": -10.6}, {"member": "H₃PO₄", "ωB97M-V": 22.4, "PBE0-D3(BJ)": 22.9, "r²SCAN-D4": 22.5, "LC-ωPBE-D3(BJ)": 22.6, "CCSD(T)": 23.3, "ωB97M-V in C-PCM": 24.5}], "agreement": {"margin": 4.0, "all methods": {"on_each_member's_sign": {"agree": 3, "disagree": 0}, "on_each_pair's_order": {"agree": 3, "disagree": 0}}, "PBE0-D3(BJ) against ωB97M-V": {"on_each_member's_sign": {"agree": 3, "disagree": 0}, "on_each_pair's_order": {"agree": 3, "disagree": 0}, "mean_difference": 1.23, "mean_absolute_difference_as_percent_of_the_mean_size": 8.7, "mean_absolute_difference_in_changes_between_members_as_percent_of_their_mean_size": 4.4}, "r²SCAN-D4 against ωB97M-V": {"on_each_member's_sign": {"agree": 3, "disagree": 0}, "on_each_pair's_order": {"agree": 3, "disagree": 0}, "mean_difference": -1.5, "mean_absolute_difference_as_percent_of_the_mean_size": 11.0, "mean_absolute_difference_in_changes_between_members_as_percent_of_their_mean_size": 10.2}, "LC-ωPBE-D3(BJ) against ωB97M-V": {"on_each_member's_sign": {"agree": 3, "disagree": 0}, "on_each_pair's_order": {"agree": 3, "disagree": 0}, "mean_difference": 2.57, "mean_absolute_difference_as_percent_of_the_mean_size": 18.1, "mean_absolute_difference_in_changes_between_members_as_percent_of_their_mean_size": 12.2}, "CCSD(T) against ωB97M-V": {"on_each_member's_sign": {"agree": 3, "disagree": 0}, "on_each_pair's_order": {"agree": 3, "disagree": 0}, "mean_difference": 1.27, "mean_absolute_difference_as_percent_of_the_mean_size": 8.9, "mean_absolute_difference_in_changes_between_members_as_percent_of_their_mean_size": 6.4}, "ωB97M-V in C-PCM against ωB97M-V": {"on_each_member's_sign": {"agree": 3, "disagree": 0}, "on_each_pair's_order": {"agree": 3, "disagree": 0}, "mean_difference": 1.9, "mean_absolute_difference_as_percent_of_the_mean_size": 13.4, "mean_absolute_difference_in_changes_between_members_as_percent_of_their_mean_size": 7.2}}}]}